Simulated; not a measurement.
{"material": "amorphous La₆₄Ti₃₆ oxide", "family": "amorphous high-κ oxides", "design": {"base": "La", "second": "Ti", "second_percent": 36, "third": null, "third_percent": 0, "fourth": null, "fourth_percent": 0, "nitrogen": 0}, "nominal_atomic_percent": {"La": 23.88, "O": 62.69, "Ti": 13.43}, "method": "One cell of this glass, which learned potentials quenched from the melt and DFT then relaxed. One cell's values scatter about the glass's. Springs kept the hot anions from pairing. So fast a quench leaves more disorder than a real glass has, and the composition may really crystallise or unmix. VASP then calculated the cells in r²SCAN+rVV10 at one k-point, without spin. A learned potential proposes how the ions follow a strain or a field, and directions in which it slides are pinned. That can leave one cell's modulus a fifth too high. The moduli are Voigt's averages, an upper bound. Neighbours are counted within 1.32 times the cation's usual distance to its three nearest anions, and their means are over the cations. The mean bond length averages each kind of bond's median. The formation energy is from the elements' crystals and molecules, with no correction. The electrons' responses are plain r²SCAN's. The spectrum is of independent electrons on a finer mesh, with the empty bands raised by HSE06's shift. Tauc's line is fitted where α is 30,000 to 200,000 per cm, and no gap is given where it ends well below the cells' lowest transitions. The index is at 633 nm, from ε∞ in a finite field, with that spectrum's dispersion.", "check_against_measurements": {"summary": "Against measurements on dense films and bulk glasses of oxides and oxynitrides, this method's mean error, and its root-mean-square error in a change, were: density 1% low and 5% (45 cases); Young's modulus 18% low and 21% (29 cases); index 1% high and 3% (34 cases); dielectric constant κ 3% low and 37% (76 cases); Tauc gap 13% low and 23% (31 cases, and 1 with no value). Over amorphous materials of all sorts, they were 1% high and 2% for 50 bond lengths, and 1% high and 13% for 53 coordination numbers. No formation energy or thermal conductivity was compared.", "properties": {"density": {"bar": "met", "least_change_taken_as_resolved": "12%"}, "Young's modulus": {"bar": "missed, with an error in a change of 21% (23% among films), against a bar of 11% and 64% for predicting no change", "least_change_taken_as_resolved": "26%"}, "refractive index": {"bar": "missed, with an error in a change of 4.1% among films, against a bar of 3.5% and 19% for predicting no change", "least_change_taken_as_resolved": "7%"}, "dielectric constant κ": {"bar": "missed, with an error in a change of 37% (45% among films), against a bar of 15% and 90% for predicting no change", "least_change_taken_as_resolved": "57%"}, "Tauc gap": {"bar": "missed, with an error in a change of 23%, against a bar of 9% and 39% for predicting no change", "least_change_taken_as_resolved": "26%"}, "mean bond length": {"bar": "missed, with an error in a change of 2.7% among films, against a bar of 2% and 22% for predicting no change", "least_change_taken_as_resolved": "4%"}, "mean coordination number": {"bar": "missed, with an error in a change of 13% (15% among films), against a bar of 10% and 69% for predicting no change", "least_change_taken_as_resolved": "17%"}}}, "known_limit": "In the comparison with measurements, five of nine films with much La or Zr had a calculated κ of 1.6 to 1.8 times the measured one, though two of LaLuO₃ had a third too little. So a rise in κ that comes from adding either may not be real.", "atoms_in_the_cell": {"La": 24, "O": 62, "Ti": 13}, "density_g_per_cm3": 5.718, "youngs_modulus_gpa": 98.597, "mean_coordination": 6.568, "mean_bond_length_angstrom": 2.345, "formation_energy_ev_per_atom": -3.655, "static_dielectric_constant": 25.859, "refractive_index": 2.151, "tauc_gap_ev": 4.629, "bulk_modulus_gpa": 97.697, "shear_modulus_gpa": 37.017, "electronic_dielectric_constant": 4.452, "hse06_gap_between_levels_at_gamma_ev": 4.586, "failures": [], "structure_from_the_learned_potential": {"cubic_cell_side_angstrom": 11.302, "positions_angstrom": {"La": [[2.205, 9.615, 3.681], [11.284, 3.542, 5.822], [10.221, 10.642, 9.041], [4.717, 8.093, 5.99], [4.2, 0.673, 5.747], [0.141, 4.282, 0.087], [2.59, 5.798, 8.2], [5.989, 3.034, 2.341], [7.831, 9.28, 4.351], [2.211, 2.707, 3.106], [2.19, 0.691, 0.213], [5.964, 4.43, 8.068], [10.522, 0.308, 2.353], [1.77, 8.209, 0.508], [3.731, 4.658, 0.042], [10.832, 7.991, 6.199], [8.447, 1.996, 10.372], [4.927, 8.171, 9.987], [7.933, 5.753, 0.145], [8.177, 9.378, 0.352], [7.618, 1.697, 5.668], [8.159, 5.616, 5.208], [5.392, 6.903, 2.524], [2.313, 9.986, 8.17]], "O": [[0.884, 7.459, 2.894], [2.869, 9.505, 10.366], [6.526, 7.206, 4.647], [3.316, 7.398, 3.954], [2.658, 1.357, 7.806], [0.86, 0.419, 9.521], [1.364, 3.777, 7.656], [3.073, 9.893, 5.865], [7.53, 7.654, 9.959], [0.93, 7.538, 8.046], [9.547, 9.263, 2.328], [8.494, 2.165, 3.235], [5.892, 1.089, 3.921], [3.441, 2.869, 5.24], [10.01, 6.415, 1.306], [6.506, 1.848, 0.299], [8.053, 0.29, 8.426], [5.284, 9.497, 3.775], [9.917, 5.778, 9.781], [9.731, 8.249, 8.443], [10.29, 5.544, 6.993], [1.267, 6.234, 10.334], [8.678, 3.52, 6.804], [9.262, 3.619, 0.788], [9.264, 0.057, 5.155], [1.135, 10.386, 1.652], [3.791, 2.664, 1.477], [11.045, 8.651, 10.575], [1.641, 5.038, 4.686], [4.099, 4.884, 3.374], [6.526, 10.844, 6.135], [1.643, 2.889, 10.25], [6.36, 10.381, 10.252], [5.704, 2.017, 7.536], [7.666, 4.812, 2.849], [4.682, 5.938, 9.481], [9.519, 7.289, 4.16], [10.388, 3.16, 9.159], [4.253, 1.004, 10.346], [0.437, 1.365, 4.452], [7.647, 6.063, 7.577], [0.125, 9.911, 4.551], [4.662, 10.979, 8.08], [6.688, 10.828, 1.693], [3.634, 7.994, 8.008], [4.232, 10.865, 1.201], [6.386, 8.808, 7.905], [4.095, 3.486, 9.114], [6.15, 3.892, 5.229], [3.386, 0.359, 3.54], [11.114, 1.459, 7.118], [9.496, 0.132, 0.044], [7.826, 4.128, 9.468], [4.273, 5.606, 6.472], [10.138, 4.408, 3.978], [1.851, 4.967, 1.818], [5.8, 4.926, 0.906], [7.211, 7.664, 1.464], [3.841, 7.146, 0.715], [0.085, 10.131, 7.098], [0.569, 2.066, 1.544], [8.501, 8.364, 6.301]], "Ti": [[4.23, 1.739, 8.684], [7.957, 7.756, 8.098], [1.003, 2.235, 8.614], [11.068, 7.223, 9.469], [9.105, 3.742, 2.674], [5.166, 11.018, 2.865], [10.323, 7.591, 2.594], [2.171, 6.023, 3.344], [5.609, 0.234, 0.12], [6.458, 10.691, 7.964], [4.398, 4.376, 5.111], [11.008, 0.123, 5.669], [9.371, 4.522, 8.317]]}}, "structure_relaxed_by_dft": {"cubic_cell_side_angstrom": 11.284, "positions_angstrom": {"La": [[2.22, 9.605, 3.683], [11.252, 3.538, 5.831], [10.218, 10.627, 9.016], [4.719, 8.093, 5.992], [4.191, 0.666, 5.734], [0.133, 4.288, 0.079], [2.595, 5.78, 8.181], [5.966, 3.035, 2.381], [7.799, 9.252, 4.31], [2.193, 2.714, 3.11], [2.192, 0.694, 0.225], [5.953, 4.418, 8.044], [10.498, 0.303, 2.363], [1.742, 8.199, 0.512], [3.735, 4.631, 0.042], [10.801, 7.989, 6.174], [8.425, 1.986, 10.359], [4.919, 8.16, 9.993], [7.909, 5.739, 0.15], [8.168, 9.365, 0.335], [7.636, 1.678, 5.682], [8.146, 5.607, 5.2], [5.374, 6.879, 2.53], [2.313, 9.967, 8.165]], "O": [[0.883, 7.459, 2.912], [2.867, 9.496, 10.372], [6.498, 7.183, 4.642], [3.311, 7.382, 3.957], [2.656, 1.354, 7.79], [0.861, 0.438, 9.503], [1.385, 3.763, 7.63], [3.062, 9.868, 5.862], [7.535, 7.644, 9.95], [0.937, 7.509, 7.993], [9.513, 9.276, 2.335], [8.455, 2.16, 3.249], [5.884, 1.083, 3.93], [3.447, 2.87, 5.232], [10.011, 6.462, 1.276], [6.514, 1.846, 0.341], [8.05, 0.294, 8.404], [5.254, 9.477, 3.789], [9.908, 5.763, 9.756], [9.714, 8.249, 8.421], [10.274, 5.539, 6.968], [1.271, 6.228, 10.3], [8.662, 3.512, 6.784], [9.242, 3.621, 0.777], [9.244, 0.037, 5.104], [1.126, 10.369, 1.648], [3.776, 2.641, 1.473], [11.059, 8.653, 10.517], [1.627, 5.04, 4.693], [4.077, 4.858, 3.357], [6.506, 10.813, 6.127], [1.646, 2.904, 10.234], [6.368, 10.386, 10.236], [5.711, 2.004, 7.541], [7.663, 4.8, 2.842], [4.703, 5.923, 9.47], [9.489, 7.273, 4.135], [10.387, 3.157, 9.118], [4.264, 1.007, 10.334], [0.434, 1.362, 4.44], [7.645, 6.033, 7.577], [0.121, 9.88, 4.532], [4.651, 10.959, 8.079], [6.682, 10.793, 1.711], [3.638, 7.985, 8.013], [4.225, 10.857, 1.209], [6.386, 8.796, 7.901], [4.07, 3.479, 9.097], [6.144, 3.881, 5.205], [3.37, 0.374, 3.534], [11.091, 1.448, 7.086], [9.471, 0.123, 0.032], [7.812, 4.11, 9.453], [4.283, 5.603, 6.469], [10.133, 4.392, 3.956], [1.825, 4.968, 1.81], [5.794, 4.916, 0.922], [7.175, 7.67, 1.459], [3.828, 7.158, 0.727], [0.092, 10.116, 7.076], [0.555, 2.073, 1.542], [8.468, 8.307, 6.279]], "Ti": [[4.226, 1.729, 8.669], [7.947, 7.736, 8.083], [1.001, 2.242, 8.612], [11.069, 7.206, 9.427], [9.094, 3.717, 2.669], [5.162, 11.001, 2.868], [10.312, 7.611, 2.592], [2.159, 6.014, 3.341], [5.607, 0.242, 0.138], [6.45, 10.675, 7.96], [4.396, 4.379, 5.1], [10.987, 0.118, 5.648], [9.348, 4.516, 8.305]]}}, "run_times": ["melt and quench on the learned potential PET-MAD-S 1.6, 6 runs (99 to 102 atoms): 5,185 to 8,917 s each on 4 vCPUs (Intel Xeon).", "r²SCAN+rVV10 relaxation in VASP, 6 runs (99 to 102 atoms): 559 to 1,352 s each on 16 vCPUs (AMD EPYC).", "r²SCAN response to a field in VASP, 4 runs (99 to 102 atoms): 1,730 to 3,214 s each on 16 vCPUs (AMD EPYC, Intel Xeon).", "r²SCAN+rVV10 force constants in VASP, 4 runs (99 to 102 atoms): 778 to 1,743 s each on 16 vCPUs (AMD EPYC, Intel Xeon).", "r²SCAN+rVV10 elastic constants in VASP, 6 runs (99 to 102 atoms): 1,292 to 4,416 s each on 16 vCPUs (AMD EPYC, Intel Xeon).", "HSE06 levels in VASP, 4 runs (99 to 102 atoms): 370 to 573 s each on 16 vCPUs (AMD EPYC, Intel Xeon).", "r²SCAN optical spectrum in VASP, 4 runs (99 to 102 atoms): 995 to 2,092 s each on 16 vCPUs (AMD EPYC, Intel Xeon).", "r²SCAN response to a field in VASP (again, by damped steps, as the Born charges had missed their sum rule) (102 atoms): 2,211 s on 16 vCPUs (AMD EPYC)."]}